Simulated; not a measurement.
{"formula": "TiRhAs", "space_group": "F-43m", "property": "Seebeck coefficient against doping and temperature", "of": {"carriers": "electrons"}, "method": {"name": "Boltzmann equation at a constant relaxation time, on HSE06's bands with spin–orbit coupling", "program": "The DFT code and BoltzTraP2 26.3.1", "known_error": "In our tests on 16 doped crystals with gaps under 1 eV in r²SCAN, it missed 66 measured coefficients by 20 μV/K in the median, and nine in ten by under 70. Our tests had bands that were fitted to HSE06's levels at fewer k-points."}, "notes": ["Each mass is that of one parabolic band with as many electrons and the same conductivity or Seebeck coefficient.", "While one sign of carrier conducts, the coefficient depends on how the relaxation time changes with energy, and not on its length. The second set of values has scattering in proportion to the density of states, which in doped crystals missed measurements by more, nearly always falling short, and sometimes had the wrong sign.", "Doping only moves the Fermi level in the static crystal's bands, which is crude at 10²¹ per cm³. Phonon drag and polarons are left out, and whether the crystal can be so doped or so heated isn't calculated."], "caution": "Some of these results are doubtful; see the notes after them.", "values": {"net_doping_per_cm3": [1e+18, 1e+19, 1e+20, 1e+21], "seebeck_coefficient_microvolt_per_K": {"300 K": [-559, -364, -194, -124], "600 K": [-767, -569, -378, -222], "900 K": [-861, -665, -468, -283]}, "seebeck_coefficient_with_scattering_by_density_of_states_microvolt_per_K": {"300 K": [-480, -284, -99, 40], "600 K": [-616, -418, -223, -53], "900 K": [-704, -510, -314, -133]}, "conductivity_over_relaxation_time_1e18_per_ohm_m_s": {"300 K": [0.037, 0.36, 3.2, 18], "600 K": [0.018, 0.18, 1.8, 14], "900 K": [0.013, 0.13, 1.3, 12]}, "undoped_seebeck_coefficient_microvolt_per_K": {"900 K": 395}, "undoped_seebeck_coefficient_with_scattering_by_density_of_states_microvolt_per_K": {"900 K": 603}, "undoped_conductivity_over_relaxation_time_1e18_per_ohm_m_s": {"900 K": 0.00094}, "undoped_carriers_of_each_sign_per_cm3": {"900 K": 2.1e+16}, "fermi_level_above_the_conduction_band_bottom_eV": {"300 K": [-0.1, -0.04, 0.03, 0.12], "600 K": [-0.3, -0.18, -0.06, 0.07], "900 K": [-0.54, -0.36, -0.19, 0.0]}, "conductivity_mass_in_electron_masses": {"300 K": [0.77, 0.78, 0.87, 1.5], "600 K": [1.5, 1.5, 1.6, 2.0], "900 K": [2.1, 2.1, 2.2, 2.3]}, "seebeck_mass_in_electron_masses": {"300 K": [1.7, 1.7, 2.0, 4.7], "600 K": [4.2, 4.2, 4.4, 5.8], "900 K": [5.8, 5.8, 5.9, 6.4]}, "highest_power_factor_over_relaxation_time_1e10_W_per_m_K2_s": {"300 K": 28, "600 K": 71, "900 K": 97}, "doping_at_that_power_factor_per_cm3": {"300 K": 1e+21, "600 K": 1e+21, "900 K": 1e+21}, "seebeck_coefficient_at_that_power_factor_microvolt_per_K": {"300 K": -124, "600 K": -222, "900 K": -283}, "gap_of_these_bands_eV": 1.59}, "structure": {"cell": {"a": 5.856}, "sites": [["Ti", "4a", 0, 0, 0], ["Rh", "4c", 0.25, 0.25, 0.25], ["As", "4b", 0.5, 0.5, 0.5]], "relaxed_in": "r²SCAN", "starting_structure": "a calculated one from the Open Quantum Materials Database"}, "ground_state": {"method": "r²SCAN", "program": "dft", "energy_above_hull_meV_per_atom": 0, "magnetic_order": "none"}, "notes_on_the_results": {"notes": ["HSE06's levels were calculated at every k-point. A rough fit to them, from r²SCAN's bands, served only to choose the first of those k-points.", "The bands have a gap of 1.59 eV, against a gap of 1.00 eV in r²SCAN with spin–orbit coupling.", "Within 0.3 eV of their bottom, the conduction bands have minima at X (3 valleys), at a point near k = (0.67, 0.67, 0) (12 valleys, in one spin–orbit branch, 0.10 eV higher) and at X (3 valleys, 0.16 eV higher). Here k is in the reciprocal axes of the conventional cell. Valleys with a barrier of under 15 meV between them count as one. Where the coupling parts the spins, a valley that is named for a point may lie beside it. Where two bands cross, the interpolation can make the crossing look like a valley.", "The sums count the calculated bands' states within 1.2 eV of the band edges, with BoltzTraP2's limit on the Fermi function's argument (fd._FD_XMAX) set to 60. For the second set, our script finds the mean squared velocity at each energy in bins of 0.005 meV, on up to eight randomly shifted k-meshes.", "BoltzTraP2 interpolated the bands from 186 k-points that symmetry leaves distinct, and misses further points near the edges by about 1 meV. As a check, the sums were repeated with those further points in the interpolation, with other random shifts. That changes the given tables of Seebeck coefficients and conductivities by 2% or less, with a coefficient's size taken as at least 86 μV/K and at most 500.", "The undoped values hang on the gap, and the coefficient above all on the assumption that electrons and holes have the same relaxation time. At 900 K they hold only for a perfect crystal, since a real one's defects can outnumber so few carriers. At 300 and 600 K so few carriers cross the gap that they aren't given.", "The highest power factor is sought among the dopings of 10¹⁷ to 10²¹ per cm³ that give the coefficient the carriers' own sign, and leave the Fermi level within 0.5 eV of the gap. At 300, 600 and 900 K it is still rising at one of those limits.", "The remaining notes are on the crystal's structure and ground state.", "At its size, the gap in r²SCAN is typically 20 to 40% too narrow, by our tests, and can be under half the real one."]}, "run_times": {"this_property": ["r²SCAN+SOC single point with band energies, 6 runs (3 atoms, 6×6×6 k-mesh): from 9 s (bands at 35 k-points) to 28 s (bands at 93 k-points) on 4 vCPUs (Intel Xeon), summing to 95 s.", "Gaussian-process model of a hybrid's correction to the bands, 4 runs: 1 to 2 s each on 4 vCPUs, summing to 6 s.", "HSE06+SOC single point with band energies, 3 runs (3 atoms, 5×5×5 k-mesh, light settings): from 20 s (bands at 28 k-points) to 25 s (bands at 20 k-points) on 16 vCPUs (AMD EPYC), summing to 67 s.", "HSE06+SOC single point with band energies, 2 runs (3 atoms, 5×5×5 k-mesh, light settings): 59 s (bands at 4 k-points) and 7.3 min (bands at 269 k-points) on 16 vCPUs (Intel Xeon).", "BoltzTraP2, band interpolation and Boltzmann transport, 2 runs (3 atoms, 14 bands): 44 s (186 irreducible k-points) and 44 s (226 irreducible k-points) on 4 vCPUs (AMD EPYC).", "BoltzTraP2, band interpolation and search for valleys (3 atoms, 14 bands, 186 irreducible k-points): 9 s on 4 vCPUs (AMD EPYC).", "Together these used 2.7 vCPU-hours."]}}